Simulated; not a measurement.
{"formula": "Rb2HgO2", "space_group": "I4/mmm", "property": "relaxed structure and formation energy", "method": {"name": "r²SCAN", "program": "our DFT code", "known_error": "On oxides and halides in our tests, it missed measured formation enthalpies by 0.07 eV per atom and volumes by 1% on average. Its competing phases and elements may have used one too. Put on one zero, their energies agreed within 0.13 meV per atom in nine of ten, but about one magnetic run in fifty ended in another state."}, "notes": ["A learned potential took the relaxation's first steps, and DFT finished it. No distortion of lower symmetry was looked for, except any that an order of spins or orbitals brings, so the crystal may be unstable against one.", "The values with spin–orbit coupling rest on a further run, with no atom moved. All the others leave it out. In our tests on six compounds, our DFT code and VASP differed by 0.01 eV per atom on average in the coupling's effect on the formation energy.", "The hull is built from a list of measured and predicted phases of these elements, in the same method. Most of those were relaxed by a learned potential and then loosely by DFT, which in a few left the potential's cell as it was.", "The formation energy is relative to bcc Rb, solid Hg and O₂ molecules.", "The gap in r²SCAN is typically 20 to 30% too narrow, by our tests."], "structure": {"cell": {"a": 4.135, "c": 14.246}, "sites": [["Rb", "4e", 0, 0, 0.3328], ["Hg", "2a", 0, 0, 0], ["O", "4e", 0, 0, 0.1381]], "relaxed_in": "r²SCAN", "before_relaxation": {"source": "a measured one from the Crystallography Open Database", "space_group": "I4/mmm", "cell": {"a": 4.139, "c": 14.239}, "sites": [["Rb", "4e", 0, 0, 0.333], ["Hg", "2a", 0, 0, 0], ["O", "4e", 0, 0, 0.1387]]}}, "values": {"formation_energy_eV_per_atom": -1.155, "energy_above_hull_meV_per_atom": 0, "cohesive_energy_eV_per_atom": 2.68, "band_gap_eV": 2.58, "gap_is_direct": false, "least_direct_gap_eV": 2.62, "density_g_per_cm3": 5.5, "volume_Å3_per_atom": 24.36, "magnetic_order": "none", "formation_energy_with_spin_orbit_eV_per_atom": -1.17, "band_gap_with_spin_orbit_eV": 2.5, "least_direct_gap_with_spin_orbit_eV": 2.59, "dimensions_of_bonding": 3, "is_polar": false, "nearest_neighbours_Å": {"Hg–O": 1.97, "Rb–O": 2.77}, "neighbours": {"Rb": "5 O (1 at 2.77 and 4 at 2.95 Å) [RbO₅ square pyramid]", "Hg": "2 O at 1.97 Å (180° apart)", "O": "1 Hg at 1.97 Å and 5 Rb (1 at 2.77 and 4 at 2.95 Å)"}, "shortest_distances_of_other_pairs_Å": {"Rb–Rb": 3.76, "Rb–Hg": 3.77}, "lowest_mixture_of_other_formulas": [{"formula": "Rb2O2", "space_group": "Immm", "share_of_atoms": 0.739, "formation_energy_eV_per_atom": -1.125, "structure_is_from": "the Materials Project"}, {"formula": "RbHg11", "space_group": "Pm-3m", "share_of_atoms": 0.185, "formation_energy_eV_per_atom": -0.124, "structure_is_from": "the Materials Project"}, {"formula": "RbHg2O2", "space_group": "P-1", "share_of_atoms": 0.077, "formation_energy_eV_per_atom": -0.696, "structure_is_from": "Alexandria"}], "energy_above_that_mixture_meV_per_atom": -248}, "measured": ["Measured at an unlisted temperature: a = 4.139 Å and c = 14.239 Å (Hoppe et al., Zeitschrift für anorganische und allgemeine Chemie 567, 69, 1988; COD 1540109). The relaxed volume is 0.1% smaller. In the measured cell, the relaxed fractional coordinates put every atom within 0.01 Å of its measured place.", "Measured: volume 24.20 Å³/atom (diffraction).", "Measured: volume 24.39 Å³/atom (diffraction)."], "notes_on_the_results": {"notes": ["Learned potentials relaxed some other structures of this formula and put them higher, and DFT didn't calculate them. The nearest is in space group Pbcn, and is estimated to lie about 75 meV per atom higher.", "The relaxed crystal is itself among the listed phases, one from the Materials Project, and the Materials Project or the COD lists a sample in its space group.", "No moments survive from a start with parallel spins.", "The band gap is indirect, from Γ to a point near k = (0.45, 0, 0). The least direct gap lies at Γ. Here k is in the reciprocal axes of the conventional cell."]}, "run_times": {"relaxation_and_ground_state": ["Our DFT code, r²SCAN single point, 3 runs (5 atoms): from 6 s (400 k-points) to 11 s (72 k-points, spin-polarised) on 4 vCPUs, summing to 23 s.", "Our DFT code, r²SCAN relaxation (5 atoms, 72 k-points, 4 steps): 5 s on 4 vCPUs (AMD EPYC).", "Our DFT code, r²SCAN single point with band energies, 3 runs (5 atoms, 72 k-points): from 4 s (bands at 16 k-points) to 5 s (bands at 11 k-points) on 4 vCPUs (AMD EPYC), summing to 14 s.", "Our DFT code, r²SCAN+SOC single point with band energies (5 atoms, 75 k-points, bands at 8 k-points): 7 s on 4 vCPUs (AMD EPYC).", "Together these used 3.3 vCPU-minutes."]}}